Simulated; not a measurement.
{"formula": "Ir5B4", "space_group": "P6_3/mmc", "property": "Raman spectrum", "method": {"name": "harmonic modes at Γ, from force constants by perturbation theory in r²SCAN", "program": "The DFT code, with our own scripts for the modes and their symmetries", "known_error": "In our tests on 8 metals, half of 23 measured Raman lines were met within 2.1%, but three were 13 to 15% off."}, "notes": ["Only a few kinds of bond are examined in naming a mode's motion, so it may also stretch others.", "The lines' areas aren't calculated.", "The k-points can move a metal's low modes far: in our tests a denser mesh raised one by half in one metal, and made a large imaginary one real in another.", "The values leave out spin–orbit coupling."], "caution": "Some of these results are doubtful; see the notes after them.", "structure": {"cell": {"a": 3.499, "c": 18.861}, "sites": [["Ir", "2c", "1/3", "2/3", 0.25], ["Ir", "4e", 0, 0, 0.1492], ["Ir", "4f", "1/3", "2/3", 0.0478], ["B", "4f", "1/3", "2/3", 0.5787], ["B", "4f", "1/3", "2/3", 0.6945]], "relaxed_in": "r²SCAN", "starting_structure": "a guess, made by putting other elements into another crystal's structure, and relaxing or resizing it with learned potentials"}, "values": {"lines_allowed_by_symmetry": 13, "strongest_line_cm-1": null, "strongest_line_percent_of_area": null, "strongest_line_efficiency_1e-9_per_cm_per_sr": null, "total_efficiency_1e-9_per_cm_per_sr": null, "lines": [{"frequency_cm-1": 56, "symmetry": "E2g", "kinetic_energy_and_motion": "Ir 97%"}, {"frequency_cm-1": 106, "symmetry": "E1g", "kinetic_energy_and_motion": "Ir 98%"}, {"frequency_cm-1": 137, "symmetry": "E2g", "kinetic_energy_and_motion": "Ir 98%"}, {"frequency_cm-1": 139, "symmetry": "A1g", "kinetic_energy_and_motion": "Ir 100%"}, {"frequency_cm-1": 152, "symmetry": "E1g", "kinetic_energy_and_motion": "Ir 95%"}, {"frequency_cm-1": 155, "symmetry": "E2g", "kinetic_energy_and_motion": "Ir 97%"}, {"frequency_cm-1": 219, "symmetry": "A1g", "kinetic_energy_and_motion": "Ir 99%"}, {"frequency_cm-1": 352, "symmetry": "A1g", "kinetic_energy_and_motion": "B 99%; stretches Ir–B"}, {"frequency_cm-1": 465, "symmetry": "A1g", "kinetic_energy_and_motion": "B 100%"}, {"frequency_cm-1": 481, "symmetry": "E2g", "kinetic_energy_and_motion": "B 97%; stretches Ir–B"}, {"frequency_cm-1": 483, "symmetry": "E1g", "kinetic_energy_and_motion": "B 98%; stretches Ir–B"}, {"frequency_cm-1": 551, "symmetry": "E2g", "kinetic_energy_and_motion": "B 95%; stretches Ir–B"}, {"frequency_cm-1": 552, "symmetry": "E1g", "kinetic_energy_and_motion": "B 95%; stretches Ir–B"}], "optical_modes_by_where_symmetry_allows_them": {"Raman": "4A1g + 4E1g + 5E2g", "infrared": "4A2u + 4E1u", "neither Raman nor infrared": "5B1g + 4B2u + 4E2u"}}, "ground_state": {"method": "r²SCAN", "program": "dft", "energy_above_hull_meV_per_atom": 46, "magnetic_order": "none"}, "notes_on_the_results": {"notes": ["In r²SCAN the crystal has no gap, so any laser would be in resonance.", "A separate calculation of its harmonic spectrum, by frozen waves, found no imaginary mode at its own wavevectors."]}, "run_times": {"this_property": ["r²SCAN DFPT Γ-point phonons with their ground state (18 atoms, 588 k-points): 18 min on 16 vCPUs (Intel Xeon)."]}}